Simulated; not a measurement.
{"formula": "Cu3NbTe2S2", "space_group": "Cmm2", "property": "Raman spectrum", "method": {"name": "harmonic modes at Γ, from force constants, Born charges and Raman tensors by perturbation theory in r²SCAN, with Placzek's formula for a powder's areas at 532 nm and 300 K, off resonance", "program": "The DFT code, with our own scripts for the modes, their symmetries and their areas", "known_error": "In our tests on 40 insulators, half of 110 measured Raman lines were met within 1.4%, and nine in ten within 7%; the line of largest area was the one that is measured strongest in 8 of 10 crystals (whose spectra we took from memory), and no efficiency was set against a measured one."}, "notes": ["Strongest means of largest area. Widths aren't calculated, and a narrow line may stand taller.", "Only a few kinds of bond are examined in naming a mode's motion, so it may also stretch others.", "Copper's filled 3d levels lie too high in r²SCAN, which often makes the gap far too narrow, so the electrons' response may be several times too large.", "Stability away from Γ wasn't calculated.", "The values leave out spin–orbit coupling.", "The remaining notes are on the crystal's structure and ground state.", "r²SCAN puts Cu's and Ag's filled d levels too high, so such a compound's gap is typically 0.6 to 1.1 eV too narrow, and can close."], "caution": "Some of these results are doubtful; see the notes after them.", "structure": {"cell": {"a": 7.96, "b": 8.292, "c": 5.693}, "sites": [["Cu", "2a", 0, 0, 0], ["Cu", "4c", 0.25, 0.25, 0.467], ["Nb", "2a", 0, 0, 0.4872], ["Te", "4d", 0.2726, 0, 0.7507], ["S", "4e", 0, 0.2266, 0.2506]], "relaxed_in": "r²SCAN", "starting_structure": "a calculated one, made by putting other elements into a structure from the Materials Project or the Crystallography Open Database and relaxing it with the learned potential PET-OMat"}, "values": {"lines_allowed_by_symmetry": 21, "strongest_line_cm-1": 236, "strongest_line_percent_of_area": 23, "strongest_line_efficiency_1e-9_per_cm_per_sr": 2800, "total_efficiency_1e-9_per_cm_per_sr": 12000, "lines": [{"frequency_cm-1": 71, "symmetry": "B1", "area_percent_of_strongest": "<1", "kinetic_energy_and_motion": "Te 53%, Cu 43%"}, {"frequency_cm-1": 77, "symmetry": "A2", "area_percent_of_strongest": 12, "kinetic_energy_and_motion": "Cu 50%, Te 46%"}, {"frequency_cm-1": 81, "symmetry": "B2", "area_percent_of_strongest": "<1", "kinetic_energy_and_motion": "Cu 78%"}, {"frequency_cm-1": 126, "symmetry": "B2", "area_percent_of_strongest": 16, "kinetic_energy_and_motion": "Cu 52%, Nb 32%"}, {"frequency_cm-1": 128, "symmetry": "B1", "area_percent_of_strongest": 12, "kinetic_energy_and_motion": "Cu 55%, Te 30%"}, {"frequency_cm-1": 132, "symmetry": "A1", "area_percent_of_strongest": 95, "kinetic_energy_and_motion": "Te 38%, Cu 34%, Nb 25%"}, {"frequency_cm-1": 134, "symmetry": "A1", "area_percent_of_strongest": 52, "kinetic_energy_and_motion": "Cu 54%, Te 46%"}, {"frequency_cm-1": 136, "symmetry": "B1", "area_percent_of_strongest": "<1", "kinetic_energy_and_motion": "Cu 75%, Te 20%"}, {"frequency_cm-1": 137, "symmetry": "A2", "area_percent_of_strongest": 16, "kinetic_energy_and_motion": "Te 53%, Cu 47%"}, {"frequency_cm-1": 141, "symmetry": "B2", "area_percent_of_strongest": "<1", "kinetic_energy_and_motion": "Cu 58%, Te 36%"}, {"frequency_cm-1": 162, "symmetry": "A1", "area_percent_of_strongest": 15, "kinetic_energy_and_motion": "Cu 62%, Te 35%"}, {"frequency_cm-1": 164, "symmetry": "B1", "area_percent_of_strongest": 3, "kinetic_energy_and_motion": "Cu 68%, Te 28%"}, {"frequency_cm-1": 164, "symmetry": "B2", "area_percent_of_strongest": 5, "kinetic_energy_and_motion": "Cu 66%, Nb 19%"}, {"frequency_cm-1": 229, "symmetry": "B2", "area_percent_of_strongest": "<1", "kinetic_energy_and_motion": "S 86%; stretches Cu–S"}, {"frequency_cm-1": 236, "symmetry": "A1", "area_percent_of_strongest": 100, "kinetic_energy_and_motion": "S 31%, Te 31%, Nb 25%"}, {"frequency_cm-1": 237, "symmetry": "B1", "area_percent_of_strongest": "<1", "kinetic_energy_and_motion": "S 68%, Cu 23%; stretches Cu–S"}, {"frequency_cm-1": 243, "symmetry": "A2", "area_percent_of_strongest": 16, "kinetic_energy_and_motion": "S 96%; stretches Cu–S"}, {"frequency_cm-1": 258, "symmetry": "A1", "area_percent_of_strongest": 40, "kinetic_energy_and_motion": "S 73%, Nb 15%; stretches Cu–S"}, {"frequency_cm-1": 285, "symmetry": "B1", "area_percent_of_strongest": 1, "kinetic_energy_and_motion": "Nb 63%, Te 22%"}, {"frequency_cm-1": 413, "symmetry": "A1", "area_percent_of_strongest": 37, "kinetic_energy_and_motion": "S 79%, Nb 20%; stretches Nb–S"}, {"frequency_cm-1": 418, "symmetry": "B2", "area_percent_of_strongest": 7, "kinetic_energy_and_motion": "S 68%, Nb 30%; stretches Nb–S"}], "optical_modes_by_where_symmetry_allows_them": {"Raman": "3A2", "Raman and infrared": "6A1 + 6B1 + 6B2"}, "mean_electronic_permittivity": 7.67}, "ground_state": {"method": "r²SCAN", "program": "dft", "energy_above_hull_meV_per_atom": 15, "magnetic_order": "none"}, "notes_on_the_results": {"notes": ["The line at 132 cm⁻¹ is 95% as strong as the strongest, so a small error could make them change places.", "In the vibration at 236 cm⁻¹, with the largest move of an atom taken as 0.1 Å, the first-order changes of length include −0.06 to +0.11 Å for Cu–S (2.35 to 2.36 Å long), −0.05 to −0.02 Å for Cu–Te (2.59 to 2.63 Å long, and changing most at 2.59) and −0.09 Å for Nb–Te (2.64 Å long).", "For the three strongest lines, the sites with at least 15% of the kinetic energy are: S (31%), Te (31%) and Nb (25%) in the A1 line at 236 cm⁻¹; Te (38%), Cu2 (29%) and Nb (25%) in the A1 line at 132 cm⁻¹; Te (46%), Cu2 (39%) and Cu1 (15%) in the A1 line at 134 cm⁻¹. An element's sites are numbered in the structure's order.", "With a least direct gap of only 1.62 eV in r²SCAN, the Raman strengths are rough, and in our test a gap of 1.2 eV gave ZnO the wrong strongest line. They grow fast as a gap narrows, so any error in the gap shows in them, and a laser of 2.33 eV that is near the real gap, or above it, gives other strengths, by resonance.", "Polar modes are given at their transverse frequencies, with only the Raman area that is scattered within about 15 cm⁻¹ of those. Their longitudinal and oblique waves scatter at other frequencies, up to 426 cm⁻¹, and are left out of the lines, the total and the shares."]}, "run_times": {"this_property": ["r²SCAN DFPT Γ-point phonons, permittivity and Born charges with their ground state (8 atoms, 96 k-points, further k-points of its own for the field's response): 88 s on 16 vCPUs (Intel Xeon).", "r²SCAN DFPT Raman tensors and χ⁽²⁾ with their ground state (8 atoms, 4×4×4 k-mesh, 7×7×7 k-mesh for the density and further k-points of its own for the field's response): 3.1 min on 16 vCPUs (Intel Xeon).", "Together these used 74 vCPU-minutes."]}}